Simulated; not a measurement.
{"formula": "CuAlCr4Se8", "space_group": "F-43m", "property": "refractive index and optical absorption", "method": {"name": "r²SCAN by independent particles, moved to HSE06's gap, without excitons, local fields, phonons or spin–orbit coupling", "program": "dft", "known_error": "We have no test on magnets, and in our tests on 54 other crystals with direct gaps over 1.2 eV, it missed the refractive index measured below the gap by 3% on average."}, "notes": ["In a magnet one shift for all transitions is crude, and those within an ion's own shell, which colour many such crystals, are missing.", "HSE06 can open a false gap in a magnetic chalcogenide, pnictide or intermetallic compound of V, Cr, Fe, Co or Ni that is really a metal, or make a real gap far too wide: in one of our tests three times the measured one.", "The onsets share the error of HSE06's gap. In our tests on 44 magnetic insulators of 3d metals, HSE06 missed the measured gap, mostly an edge of absorption, by 0.7 eV on average, and was usually too wide.", "The remaining notes are on the crystal's structure and ground state.", "r²SCAN can choose the wrong magnetic order, or give one to a crystal that really has none."], "caution": "Some of these results are doubtful; see the notes after them.", "structure": {"cell": {"a": 10.488}, "sites": [["Cu", "4a", 0, 0, 0], ["Al", "4c", 0.25, 0.25, 0.25], ["Cr", "16e", 0.6287, 0.6287, 0.6287], ["Se", "16e", 0.3827, 0.3827, 0.3827], ["Se", "16e", 0.8671, 0.8671, 0.8671]], "relaxed_in": "r²SCAN", "starting_structure": "a calculated one from the Materials Project"}, "values": {"refractive_index_at_long_wavelengths": 3.14, "electronic_permittivity": 9.84, "refractive_index_at_589_nm": 4.02, "abbe_number": null, "onset_of_direct_absorption_at_1_per_μm_eV": 1.72, "onset_above_band_gap_eV": 0.59, "onset_of_direct_absorption_at_10_per_μm_eV": 1.93, "direct_absorption_at_589_nm_per_μm": 16, "efficiency_of_an_ideal_solar_cell_0.5_μm_thick_by_direct_absorption_percent": 20.5}, "ground_state": {"method": "r²SCAN", "program": "dft", "energy_above_hull_meV_per_atom": 0, "magnetic_order": "ferromagnetic"}, "notes_on_the_results": {"notes": ["Every transition is moved up by 0.57 eV, which makes the least direct gap 1.23 eV, as in HSE06. The band gap in HSE06 is 1.13 eV, and without a phonon or the flip of a spin nothing is absorbed between the two.", "The transition across r²SCAN's least direct gap, at Γ, is weak: its Kane energy 2|p|²/m is 0.68 eV, as a mean over polarisations. That is summed over the 3 transitions within about 0.03 eV of the lowest. The first transition at that point whose mean Kane energy is 1 eV or more lies 1.60 eV higher.", "Direct absorption that is under 1 per μm, but can still matter in a thick piece, begins at the least direct gap of 1.23 eV.", "Up to 8 eV, the mean ε₂, smoothed, has peaks of 10 at 2.4 eV, 9.0 at 3.2 eV, 9.3 at 4.1 eV and 9.4 at 5.3 eV.", "Light of 589 nm lies above the direct gap, so the index there is the real part of a complex one, which we haven't tested and which can change fast with the wavelength. The index doesn't rise from 656 nm to 486, where it is 3.95 and 3.45, so it has no Abbe number.", "Sunlight (AM1.5G) offers 43.2 mA/cm² above the band gap of 1.13 eV, of which a film 500 nm thick on a mirror, with no reflection at its front, absorbs 26.8 by direct transitions. With only the radiative loss of a perfect absorber with that gap, a film's efficiency would be 20.5%.", "The remaining notes are on the crystal's structure and ground state.", "The gap depends on the magnetic order: on the k-points of the final runs in r²SCAN, an order with opposed spins at +2.2 meV per Cr has a gap about 0.4 eV wider than the given order's.", "Without a U, the gap in r²SCAN of a compound with moments on an open d shell can be several times too narrow."]}, "run_times": {"this_property": ["HSE06 single point with band energies (14 atoms, 3×3×3 k-mesh, bands at 3 k-points, spin-polarised): 74 s on 16 vCPUs (AMD EPYC).", "PBEsol+U single point, 6 runs (14 atoms, 2×2×2 k-mesh, spin-polarised): 8 to 15 s each on 4 vCPUs (AMD EPYC), summing to 75 s.", "PBEsol+U search for the lowest filling of the orbitals (14 atoms, 2×2×2 k-mesh, spin-polarised, light settings): 7 s on 4 vCPUs (AMD EPYC).", "HSE06 single point with band energies (14 atoms, 3×3×3 k-mesh, bands at 3 k-points, spin-polarised): 1.8 min on 16 vCPUs (AMD EPYC).", "r²SCAN single point with independent-particle optics, 2 runs (14 atoms, 128 k-points, spin-polarised): 66 s (1 k-point for the optics, 41 empty bands) and 13 min (76 empty bands) on 4 vCPUs (AMD EPYC).", "Together these used 1.8 vCPU-hours."]}}